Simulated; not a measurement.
{"formula": "LaN", "space_group": "Fm-3m", "property": "relaxed structure and ground state", "method": {"name": "PBE", "program": "dft", "in_general": "The crystal is relaxed with density functional theory in a plane-wave PAW code, using PBE, a GGA functional, with spin. DFT starts from a learned potential's guess (PET-MAD or PET-OMat) where that lies near the starting structure, and from the starting structure too where the guess goes far. A few collinear magnetic orders are tried wherever a moment survives, and the relaxation keeps the starting symmetry unless such an order lowers it. All this is at 0 K, for perfectly ordered crystals, without zero-point energy, spin–orbit coupling, a Hubbard U or long-range dispersion forces."}, "values": {"volume_Å3_per_atom": 18.73, "density_g_per_cm3": 6.78, "formation_energy_eV_per_atom": -1.271, "band_gap_eV": 0.0, "magnetic_order": "none"}, "structure": {"cell": {"a": 5.311}, "sites": [["La", "4a", 0, 0, 0], ["N", "4b", 0.5, 0.5, 0.5]], "relaxed_in": "PBE", "starting_structure": "a measured one from the Crystallography Open Database", "before_relaxation": {"space_group": "Fm-3m", "cell": {"a": 5.29}, "sites": [["La", "4a", 0, 0, 0], ["N", "4b", 0.5, 0.5, 0.5]]}}, "measured": ["Measured at an unlisted temperature: a = 5.290 Å (Monatshefte für Chemie 111, 1185, 1980; COD 1537959). The relaxed volume is 1.2% larger."], "notes_on_the_results": {"notes": ["Relaxed LaN: space group Fm-3m, 2 atoms in the primitive cell, 18.73 Å³ per atom, 6.78 g/cm³", "Neighbours: La has 6 N at 2.66 Å and 12 La at 3.76 Å [LaN₆ octahedron]. N has 6 La at 2.66 Å.", "Formation energy: −1.271 eV per atom, from double hcp La (space group P6_3/mmc) and N₂ molecules.", "Magnetism: no moments. No lower state came from starting with parallel spins.", "Band gap (PBE): none, or under 0.05 eV, as the valence and conduction bands touch or nearly do. The density of states at the Fermi level, averaged over about 0.1 eV, is 0.04 per eV per atom."]}, "run_times": {"this_calculation": ["PBE single point, 4 runs (2 atoms): from 2 s (11×11×11 k-mesh, light settings) to 3 s (11×11×11 k-mesh, spin-polarised, light settings) on 4 vCPUs (AMD EPYC), summing to 11 s.", "PBE relaxation, 3 runs (2 atoms): from 3 s (8×8×8 k-mesh, 5 steps) to 5 s (18×18×18 k-mesh, 4 steps) on 4 vCPUs (AMD EPYC), summing to 12 s.", "PBE single point with band energies, 4 runs (2 atoms, 11×11×11 k-mesh): from 2 s (bands at 15 k-points) to 4 s (bands at 573 k-points) on 4 vCPUs (AMD EPYC), summing to 12 s.", "Together these used 2.3 vCPU-minutes."]}}